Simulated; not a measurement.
{"formula": "Zr4IrPd", "space_group": "P4/mcc", "property": "Bader charges", "method": {"name": "r²SCAN, with Bader's analysis of the density", "program": "our DFT code", "known_error": "In our tests on over 100 crystals, our DFT code's and VASP's mean charges of an element differed by 0.01 e in the median, and by about 0.3 e at most, in perchlorates, where our DFT code's match a calculation with all the electrons."}, "notes": ["A Bader charge is not an oxidation state: in a salt it's usually smaller, and in an alloy it also counts how the atoms share the space.", "Our own script averages the atoms' charges, and gives any maximum of the density on a bond between two like atoms of a non-metal or metalloid to those atoms.", "Electrons between the atoms, as in an electride, count as an atom's unless the density has a maximum there.", "The values leave out spin–orbit coupling."], "structure": {"cell": {"a": 6.589, "c": 5.587}, "sites": [["Zr", "8m", 0.1572, 0.3312, 0], ["Ir", "2a", 0, 0, 0.25], ["Pd", "2c", 0.5, 0.5, 0.25]], "relaxed_in": "r²SCAN", "starting_structure": "a calculated one from the Alexandria database"}, "values": {"mean_charges_e": {"Zr": 0.97, "Ir": -2.24, "Pd": -1.65}, "mean_basin_volumes_Å3": {"Zr": 18.3, "Ir": 25.0, "Pd": 23.3}}, "ground_state": {"method": "r²SCAN", "program": "our DFT code", "energy_above_hull_meV_per_atom": 22, "magnetic_order": "none"}, "run_times": {"this_property": ["Our DFT code, r²SCAN single point with Bader charges (12 atoms, 360 k-points): 46 s on 4 vCPUs (Intel Xeon)."]}}